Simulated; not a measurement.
{"formula": "Fe3Ni2Pt4", "space_group": "C2/m", "property": "orbital make-up of the electronic states", "method": {"name": "r²SCAN, with Löwdin's projections of the states", "program": "our DFT code", "known_error": "In our tests on 61 crystals, our DFT code and VASP agreed within 0.05 eV on a centre and 1 point on a share nine times in ten, but another choice of orbitals often changes a share by 10 to 60% of itself, and typically moves a centre by 0.1 eV, or by 0.3 for an early metal's d and 0.7 for a metal's p."}, "notes": ["Our DFT code projects the states on free atoms' orbitals, made orthogonal by Löwdin's method, and our own script averages over energy, so counts and shares are approximate.", "A shell's centre is the mean energy of the middle 80% of its filled states, over all its element's atoms, and its marks are the means around their 10% and 90% points. Its count includes its share of the bonds, so a formally empty shell has one too.", "Energies are from the Fermi level, and states are counted down to −12 eV. A shell may have gaps between its marks, so its centre is a mean and needn't be a level. Weight in a distant band can pull a mark far out, and the centre too.", "Densities of states are of both spins, and are converged to about 5%, except beside narrow peaks and in dips. Those at the Fermi level are averaged over about 0.1 eV, so beside a steep edge they take in its tail.", "The rest of the states lies in shells that aren't named, such as most elements' outer s, or in no orbital, as between the atoms. Most metals' empty p shells aren't projected on, so their neighbours' counts and shares take in part of that weight.", "These states are calculated without spin–orbit coupling, which would split Pt 5d.", "The remaining notes are on the crystal's structure and ground state.", "r²SCAN puts the magnetic metals Cr, Fe and Co too low in energy beside many of their compounds, so one that has been made can seem unstable, most of all where that element is among its competing phases.", "r²SCAN can give a metal moments that are too large, or that the real one lacks, and can choose the wrong order."], "structure": {"cell": {"a": 8.291, "b": 3.833, "c": 7.949, "beta": 107.3}, "sites": [["Fe", "2a", 0, 0, 0], ["Fe", "4i", 0.3357, 0, 0.4399], ["Ni", "4i", 0.3222, 0, 0.7665], ["Pt", "4i", 0.0137, 0, 0.3349], ["Pt", "4i", 0.3352, 0, 0.1108]], "relaxed_in": "r²SCAN", "starting_structure": "a calculated one from the Alexandria database"}, "values": {"filled_shells": {"Fe 3d": {"electrons_per_atom": 6.5, "centre_eV": -3.57, "lower_mark_eV": -5.7, "upper_mark_eV": -1.1}, "Ni 3d": {"electrons_per_atom": 8.8, "centre_eV": -2.01, "lower_mark_eV": -4.2, "upper_mark_eV": -0.7}, "Pt 5d": {"electrons_per_atom": 9.0, "centre_eV": -3.84, "lower_mark_eV": -6.1, "upper_mark_eV": -1.3}}, "states_at_the_fermi_level_per_eV_per_atom": 0.57, "mean_states_per_eV_per_atom_in_ranges_from_the_fermi_level": {"−1.5 to 0 eV": 1.15, "−0.3 to 0 eV": 0.59, "0 to 0.3 eV": 0.65, "0 to 1.5 eV": 0.89}, "shares_at_the_fermi_level_percent": {"Fe 3d": 33, "Ni 3d": 33, "Pt 5d": 19, "the rest": 15}, "states_at_the_fermi_level_per_eV_per_atom_of_its_element": {"Fe 3d": 0.56, "Ni 3d": 0.83, "Pt 5d": 0.25}}, "ground_state": {"method": "r²SCAN", "program": "our DFT code", "energy_above_hull_meV_per_atom": 34, "magnetic_order": "ferromagnetic"}, "notes_on_the_results": {"notes": ["Within 1.5 eV of the Fermi level the density of states, per eV and atom and averaged over about 0.1 eV, is highest (1.92) at −1.10 eV. Within 1.5 eV of the Fermi level it is lowest (0.55) at −0.05 eV."]}, "run_times": {"this_property": ["Our DFT code, r²SCAN single point with density of states (9 atoms, 500 k-points, 3,249-point k-mesh for the density of states, spin-polarised): 2.0 min on 16 vCPUs (AMD EPYC)."]}}